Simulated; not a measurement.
{"formula": "TbMnO3", "space_group": "Pnma", "property": "relaxed structure and ground state", "method": {"name": "r²SCAN+D3", "program": "our DFT code", "in_general": "The crystal is relaxed with density functional theory in our DFT code, a plane-wave PAW code, using r²SCAN+D3, with spin. That is r²SCAN, a meta-GGA functional, with the D3(BJ) correction for dispersion forces. DFT starts from a learned potential's guess (PET-MAD or PET-OMat) where that lies near the starting structure, and from the starting structure too where the guess goes far. A few collinear magnetic orders are tried wherever a moment survives, and the relaxation keeps the starting symmetry unless such an order lowers it. All this is at 0 K, for perfectly ordered crystals, without zero-point energy, spin–orbit coupling or a Hubbard U. D3 adds an attraction between pairs of atoms, whose strength goes by their elements and their numbers of neighbours. It is used with Becke–Johnson damping and without its three-body term. D4 has one, but its pair terms differ too, since they depend on charges and have other fitted numbers. In the binding between layers, chains or molecules, that difference outweighed the triples in about half of 38 crystals that we compared. For some elements the pairs' strength can change abruptly with the number of neighbours, which put steps of up to 75 meV per atom in the energies of their measured crystals as we scaled the cells. Such steps turned up with Cr, Mn, Fe, Co, Ni, Ge, Mo, Tc, Ru, Pd, In, Sn, W, Re, Tl and Pb, though seldom with some of them.", "caveats": ["Holding 4f in the core leaves false steps in formation energy. Beyond La's own error against measurement, our sesquioxides in plain r²SCAN are bound too weakly by 0.4 eV for each Pr, 0.25 for Nd and 0.1 for Sm, and too strongly by up to 0.1 for Tb to Er and 0.2 for Tm.", "The steps are smaller in alloys. The energy above competing phases mostly cancels these steps. A frozen 4f shell overstates the lanthanides' contraction. In our r²SCAN tests against measured cells, insulators' volumes were typically 2% too large with Pr or Nd and 1 to 2% too small with Dy to Tm, against 0.5% too large with Y, La or Lu.", "Tb's filled 4f level can really lie above the anions' bands, and narrow the gap greatly. Tb₂O₃'s measured optical gap is 3.8 eV (quoted by Gillen et al., arXiv:1208.0503), while in our test HSE06 gave 5.1 with that shell frozen.", "Our PAW files hold the 4f electrons of Tb in the core, as those of a trivalent ion, so its 4f moments and levels are left out unless a method treats that shell by name."]}, "notes": ["Tb is calculated as trivalent, with its 4f electrons held in the core, so their moment and levels are left out. Its PAW file is pslibrary's, regenerated by Quantum ESPRESSO 7.5's atomic code with an added f projector that was set by agreement with VASP.", "Holding 4f in the core leaves false steps in formation energy. Beyond La's own error against measurement, our sesquioxides in plain r²SCAN are bound too weakly by 0.4 eV for each Pr, 0.25 for Nd and 0.1 for Sm, and too strongly by up to 0.1 for Tb to Er and 0.2 for Tm. Gd's and Lu's, with 4f in the valence, are 0.15 and 0.2 too weak on that scale. The steps are smaller in alloys. The energy above competing phases mostly cancels these steps. A frozen 4f shell overstates the lanthanides' contraction. In our r²SCAN tests against measured cells, insulators' volumes were typically 2% too large with Pr or Nd and 1 to 2% too small with Dy to Tm, against 0.5% too large with Y, La or Lu. Tb's filled 4f level can really lie above the anions' bands, and narrow the gap greatly. Tb₂O₃'s measured optical gap is 3.8 eV (quoted by Gillen et al., arXiv:1208.0503), while in our test HSE06 gave 5.1 with that shell frozen.", "The dispersion term of r²SCAN+D3 can change abruptly with an atom's number of neighbours. As we scaled measured crystals' cells, this put steps of up to 75 meV per atom in the energies of some with Mn. We didn't check this crystal or its elements' references for such a step. One could make its cell and energy wrong."], "values": {"volume_Å3_per_atom": 11.24, "density_g_per_cm3": 7.74, "band_gap_eV": 0.89, "least_direct_gap_eV": 1.14, "magnetic_order_without_4f_moments": "antiferromagnetic", "net_spin_moment_without_4f_moments_μB_per_formula_unit": 0.0, "largest_atomic_spin_moment_without_4f_moments_μB": 3.23}, "structure": {"cell": {"a": 5.813, "b": 7.359, "c": 5.256}, "sites": [["Tb", "4c", 0.0836, 0.25, 0.4812], ["Mn", "4a", 0, 0, 0], ["O", "4c", 0.4667, 0.25, 0.6089], ["O", "8d", 0.1759, 0.5525, 0.7026]], "relaxed_in": "r²SCAN+D3", "starting_structure": "a measured one from the Crystallography Open Database", "before_relaxation": {"space_group": "Pnma", "cell": {"a": 5.856, "b": 7.401, "c": 5.302}, "sites": [["Tb", "4c", 0.081, 0.25, 0.4836], ["Mn", "4a", 0, 0, 0], ["O", "4c", 0.4694, 0.25, 0.6083], ["O", "8d", 0.1733, 0.5523, 0.7085]]}}, "measured": ["Measured at an unlisted temperature: a = 5.856 Å, b = 7.401 Å and c = 5.302 Å (Blasco et al., Physical Review B 62, 5609, 2000; COD 1525688). The relaxed volume is 2.1% smaller. In the measured cell, the relaxed fractional coordinates put every atom within 0.04 Å of its measured place."], "notes_on_the_results": {"notes": ["Relaxed TbMnO₃: space group Pnma, 20 atoms in the primitive cell, 11.24 Å³ per atom, 7.74 g/cm³", "Neighbours: Tb has 8 O at 2.26 to 2.57 Å [1 more O at 3.17 Å]. Mn has 6 O (2 at 1.91, 2 at 1.94 and 2 at 2.20 Å) [MnO₆ octahedron, uneven bonds, angles 86 to 94°]. O1 has 2 Mn at 1.94 Å (144° apart) and 2 Tb at 2.26 and 2.33 Å. O2 has 2 Mn at 1.91 and 2.20 Å and 3 Tb (1 at 2.31, 1 at 2.49 and 1 at 2.57 Å). The shortest Tb–Mn distance is 3.04 Å, Mn–Mn 3.68 Å and Tb–Tb 3.79 Å.", "Formation energy: −3.093 eV per atom, from hcp Tb (space group P6_3/mmc; taken without spin, though weak 5d moments would lower it by about 20 meV per atom), antiferromagnetic δ-Mn (space group Im-3m, not its usual form) and O₂ molecules.", "Magnetism: antiferromagnetic, with no net moment. Spins are opposed in all of the Mn–Mn pairs at 3.68 Å and in none at 3.92 Å. The spins form alternating (010) layers, 3.7 Å apart. The pairs that O bridges at over 140° are Mn–O–Mn at 3.68 Å (144°), all opposed; and Mn–O–Mn at 3.92 Å (145°), all parallel. The moments within atomic spheres, whose radii are about 0.4 of each atom's shortest bond and so grow with it, are Mn ±3.23, O2 ±0.06 μB. Tb's 4f moment is left out, since its 4f electrons are held in the core.", "This is the lowest state found from 17 collinear starts. On the structure relaxed from parallel spins, rougher runs with fewer k-points give the states these energies in meV per Mn, by the share of Mn–Mn pairs that are opposed: this order (all at 3.69 Å, none at 3.92 Å and none at 5.26 Å), −6.7; half at 3.69 Å, none at 3.92 Å and none at 5.26 Å, −3.4; parallel, 0; all at 3.69 Å, half at 3.92 Å and none at 5.26 Å, +3.4; all at 3.69 Å, all at 3.92 Å and none at 5.26 Å, +31. With each relaxed and with the full k-points, this state lies 7.3 meV per Mn below parallel spins. The list leaves out further states, from +4.9 up.", "Band gap (r²SCAN+D3): 0.89 eV, indirect, from a point near k = (0, 0.5, 0.31) to Γ. The least direct gap is 1.14 eV, at a point near k = (0, 0, 0.29). Here k is in the reciprocal axes of the conventional cell."]}, "run_times": {"this_calculation": ["Our DFT code, r²SCAN+D3 single point, 4 runs (20 atoms, spin-polarised): from 27 s (72 k-points, light settings) to 42 s (54 k-points) on 4 vCPUs (AMD EPYC), summing to 2.2 min.", "Our DFT code, r²SCAN+D3 single point, 23 runs (spin-polarised): from 7 s (20 atoms, 72 k-points, light settings) to 74 s (40 atoms, 96 k-points) on 16 vCPUs, summing to 9.8 min.", "Our DFT code, r²SCAN+D3 relaxation, 6 runs (spin-polarised): from 91 s (20 atoms, 192 k-points, 7 steps) to 5.0 min (40 atoms, 48 k-points, 10 steps) on 16 vCPUs, summing to 22 min.", "Our DFT code, r²SCAN+D3 single point with band energies, 3 runs (20 atoms, 192 k-points, spin-polarised): from 20 s (bands at 15 k-points) to 58 s (bands at 181 k-points) on 16 vCPUs, summing to 1.9 min.", "s-dftd3, D3 dispersion energies at several volumes (20 atoms): 1 s on 4 vCPUs (AMD EPYC).", "Together these used 9.1 vCPU-hours."]}}